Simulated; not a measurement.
{"formula": "Cs3Np3ZrS8", "space_group": "R-3m", "property": "effective masses", "method": {"name": "r²SCAN+rVV10 without spin–orbit coupling or phonons, as the bare bands' conductivity masses, averaged over each edge's carriers at 300 K", "program": "The DFT code and BoltzTraP2 26.3.1", "known_error": "We have no test on magnets or on f bands, whose masses depend strongly on the functional."}, "notes": ["A carrier's mass is the harmonic mean over directions.", "The distance to the next band is the least at one k-point, among the states within 0.1 eV of the edge.", "A density-of-states mass is that of one band with both spins which would hold as many carriers.", "Spin–orbit coupling splits a degenerate valence top, and can make the holes' density-of-states mass lighter.", "The moments are held in their order, which a real crystal may have lost at 300 K. Another order, even of nearly the same energy, can halve or double a heavy mass.", "In reality an actinide's 5f bands are much changed by spin–orbit coupling and by correlation, which are left out, so the figures for any edge that is made of them are only a rough guide.", "The remaining notes are on the crystal's structure and ground state.", "A partly filled 5f shell has several states in r²SCAN, and a calculation can end in one that is up to 0.1 eV per atom above the lowest, with another gap and another ranking of the magnetic orders.", "The ground state's moments on neptunium are the spins alone, without the orbital moments that spin–orbit coupling brings. The real moments on neptunium, and their order, may be quite different, or they may vanish.", "r²SCAN puts the filled 5f levels of neptunium too high and the empty ones too low, so the real gap may be much wider than r²SCAN's.", "With spin–orbit coupling a gap in r²SCAN+rVV10 is usually too narrow, so it needn't be nearer the real one than the gap without.", "r²SCAN+rVV10 can choose the wrong magnetic order, or give one to a crystal that really has none."], "caution": "Some of these results are doubtful; see the notes after them.", "structure": {"cell": {"a": 8.112, "c": 24.395}, "sites": [["Cs", "9d", 0.5, 0, 0.5], ["Np", "9e", 0.5, 0, 0], ["Zr", "3a", 0, 0, 0], ["S", "6c", 0, 0, 0.2716], ["S", "18h", 0.1556, 0.8444, 0.0588]], "relaxed_in": "r²SCAN+rVV10", "starting_structure": "a calculated one from the Alexandria database"}, "values": {"electron_mass_mₑ": 0.39, "electron_masses_by_direction_mₑ": {"in the ab plane": 0.3, "along c": 0.99}, "electron_density_of_states_mass_mₑ": 0.25, "effective_density_of_conduction_states_at_300_K_per_cm3": 3.1e+18, "conduction_bottom_at": "Γ", "distance_to_the_next_conduction_band_of_its_spin_eV": 0.29, "distance_to_the_conduction_bottom_of_the_other_spin_eV": 0.33, "hole_mass_mₑ": 1.1, "hole_masses_by_direction_mₑ": {"in the ab plane": 0.75, "along c": 16}, "hole_density_of_states_mass_mₑ": 1.5, "effective_density_of_valence_states_at_300_K_per_cm3": 4.6e+19, "valence_top_at": "Γ", "distance_to_the_next_valence_band_of_its_spin_eV": 0.0, "distance_to_the_valence_top_of_the_other_spin_eV": 2.18}, "ground_state": {"method": "r²SCAN+rVV10", "program": "dft", "energy_above_hull_meV_per_atom": 21, "magnetic_order": "ferromagnetic", "kind_of_order_is_decided_in_this_method": false}, "notes_on_the_results": {"notes": ["Spin–orbit coupling, which is left out, takes much of r²SCAN+rVV10's gap, so the real masses may be far from these, and even several times lighter.", "Two bands of one spin meet at the valence top, to within 5 meV.", "The gap of these bands, 0.13 eV, is well under HSE06's, 0.87, so a light band's mass is probably too light.", "The remaining notes are on the crystal's structure and ground state.", "The magnetic order is undecided, since the lowest states are too close to rank with confidence.", "The gap depends on the order: in r²SCAN+rVV10 and on the same k-points, another state, with opposed spins and no net moment, has a gap that is 0.10 eV wider."]}, "run_times": {"this_property": ["r²SCAN+rVV10 single point with band energies, 6 runs (15 atoms, 98 k-points, spin-polarised): from 1.7 min (bands at 17 k-points) to 5.0 min (bands at 320 k-points) on 16 vCPUs (Intel Xeon), summing to 19 min.", "BoltzTraP2, band interpolation and Boltzmann transport (15 atoms, 9 bands, 434 irreducible k-points): 7 s on 4 vCPUs (AMD EPYC).", "Together these used 5.0 vCPU-hours."]}}